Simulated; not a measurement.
{"formula": "V6Si5", "space_group": "Ibam", "property": "magnetic moments under pressure", "method": {"name": "r²SCAN, from cells of slightly less and more volume with the shape and atoms relaxed, at 0 K", "program": "dft", "known_error": "In our tests of r²SCAN on three strongly magnetic metals, the net moment's fall with pressure was within 12% of the measured one in two of them, but three times too small in YFe₂, and in 29 crystals whose d ln m/d ln V was 1 or more, another meta-GGA found no magnetic order in half, and typically differed by a factor of two in the rest."}, "notes": ["The remaining notes are on the crystal's structure and ground state.", "r²SCAN can give a metal moments that are too large, or that the real one lacks, and can choose the wrong order."], "values": {"log_moment_slope_with_log_volume": 7.71, "hydrostatic_bulk_modulus_GPa": 179}, "structure": {"cell": {"a": 7.461, "b": 15.864, "c": 4.806}, "sites": [["V", "8g", 0, 0.3107, 0.25], ["V", "8j", 0.1161, 0.1429, 0], ["V", "8j", 0.2466, 0.4349, 0], ["Si", "4a", 0, 0, 0.25], ["Si", "8j", 0.0898, 0.5635, 0], ["Si", "8j", 0.2013, 0.7862, 0]], "relaxed_in": "r²SCAN", "starting_structure": "a measured one from the Crystallography Open Database"}, "ground_state": {"method": "r²SCAN", "program": "dft", "energy_above_hull_meV_per_atom": 6, "magnetic_order": "ferrimagnetic"}, "notes_on_the_results": {"notes": ["With 2% less and more volume (steps of 0.02 in ln V), and the shape and atoms relaxed, in the same magnetic order, the pressure changes by +3.76 and −3.40 GPa, which is a bulk modulus of 179 GPa. Each 1% of volume changes a by 0.32%, b by 0.31% and c by 0.37%.", "The integral of the spin density's size, which is 0.29 μB per atom, changes by −15.16% when squeezed and by +15.69% when stretched, so d ln m/d ln V is 7.71. The net moment changes by −0.117 and +0.097 μB per formula unit."]}, "run_times": {"this_property": ["r²SCAN relaxation in a fixed cell, 6 runs (22 atoms, 320 k-points, spin-polarised): from 2.6 min (3 steps) to 4.8 min (4 steps) on 16 vCPUs, summing to 22 min."]}}